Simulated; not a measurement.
{"formula": "Rb3MnCl7", "space_group": "P4/mbm", "property": "electric field gradients and quadrupole couplings", "method": {"name": "r²SCAN+U+rVV10 (U = 1.7 eV on Mn)", "program": "dft", "known_error": "In our tests on 74 crystals, none a known magnet or with a U, 83 quadrupole couplings lay typically 10% from the measured ones, but small ones can be far off, and in four salts with nearly degenerate d orbitals Fe's Mössbauer splittings were mostly 1.6 to 3 times too large."}, "notes": ["The gradients are for atoms at rest. Vzz is the tensor's principal value of largest size. A coupling is the size of eQVzz/h, for the isotope's tabulated quadrupole moment Q (Stone, IAEA, INDC(NDS)-0833, 2021). A site's number counts its element's sites in the structure's order.", "The gradients are those of the magnetic state, whose order, uneven filling of the orbitals or slight distortion can give a site a gradient or an asymmetry that the structure's symmetry forbids. Where it makes a site's atoms differ, the largest is given. An NQR line leaves out the hyperfine field of that order, which would split it.", "The remaining notes are on the crystal's structure and ground state.", "In our tests on five chlorides and bromides, the gap in r²SCAN with a U was up to 1.5 eV too narrow.", "r²SCAN+U+rVV10 can choose the wrong magnetic order, or give one to a crystal that really has none."], "caution": "The crystal's structure or ground state is in some doubt; see the notes after the results.", "values": {"sites": {"Rb1": {"Vzz_1e21_V_per_m2": -3.14, "asymmetry": 0.0, "isotope": "87Rb", "quadrupole_coupling_size_MHz": 10.2, "highest_NQR_line_MHz": 5.08}, "Rb2": {"Vzz_1e21_V_per_m2": -0.63, "asymmetry": 0.57, "isotope": "87Rb", "quadrupole_coupling_size_MHz": 2.05, "highest_NQR_line_MHz": 1.08}, "Mn": {"Vzz_1e21_V_per_m2": -1.39, "asymmetry": 0.22, "isotope": "55Mn", "quadrupole_coupling_size_MHz": 11.1, "highest_NQR_line_MHz": 3.31}, "Cl1": {"Vzz_1e21_V_per_m2": 0.119, "asymmetry": 0.0, "Vzz_axis": "along c (towards a neighbouring Rb)", "isotope": "35Cl", "quadrupole_coupling_size_MHz": 0.235, "highest_NQR_line_MHz": 0.117}, "Cl2": {"Vzz_1e21_V_per_m2": 18.9, "asymmetry": 0.04, "Vzz_axis": "at right angles to c (towards a neighbouring Mn)", "isotope": "35Cl", "quadrupole_coupling_size_MHz": 37.4, "highest_NQR_line_MHz": 18.7}, "Cl3": {"Vzz_1e21_V_per_m2": 19.6, "asymmetry": 0.03, "Vzz_axis": "towards a neighbouring Mn", "isotope": "35Cl", "quadrupole_coupling_size_MHz": 38.7, "highest_NQR_line_MHz": 19.3}}}, "structure": {"cell": {"a": 9.539, "c": 6.813}, "sites": [["Rb", "2a", 0, 0, 0], ["Rb", "4h", 0.1768, 0.6768, 0.5], ["Mn", "2d", 0, 0.5, 0], ["Cl", "2b", 0, 0, 0.5], ["Cl", "4g", 0.1689, 0.6689, 0], ["Cl", "8k", 0.3814, 0.8814, 0.2393]], "relaxed_in": "r²SCAN+U+rVV10 (U = 1.7 eV on Mn)", "starting_structure": "a calculated one from the Alexandria database"}, "ground_state": {"method": "r²SCAN+U+rVV10", "program": "dft", "energy_above_hull_meV_per_atom": 44, "magnetic_order": "ferromagnetic", "kind_of_order_is_decided_in_this_method": false}, "notes_on_the_results": {"notes": ["By Löwdin's projections, Cl1's p orbital along the axis of Vzz holds 1.94 electrons, and the two across it 1.94 each on average; Cl2's p orbital along the axis of Vzz holds 1.61 electrons, and the two across it 1.94 each on average; Cl3's p orbital along the axis of Vzz holds 1.63 electrons, and the two across it 1.94 each on average. These counts move charge from anions to cations, so they compare only between sites with like neighbours, and to about 0.03 electron. In our tests such counts followed large changes of a gradient, but not always those of about 10%.", "The remaining notes are on the crystal's structure and ground state.", "The magnetic order is undecided, since the lowest states are too close to rank with confidence.", "The gap depends on the order: in r²SCAN+U+rVV10 and on the same k-points, another state, with opposed spins and no net moment, has a gap that is 0.17 eV wider."]}, "run_times": {"this_property": ["r²SCAN+U+rVV10 single point with electric field gradients (22 atoms, 72 k-points, spin-polarised): 53 s on 16 vCPUs (Intel Xeon).", "r²SCAN+U+rVV10 single point (22 atoms, 72 k-points, spin-polarised): 48 s on 16 vCPUs (Intel Xeon).", "Together these used 27 vCPU-minutes."]}}